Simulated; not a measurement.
{"formula": "La2FeInO6", "space_group": "P2_1/c", "property": "magnetic ground state among collinear orders", "method": {"name": "r²SCAN+U (U = 2.5 eV on Fe)", "program": "dft", "known_error": "On oxides and halides with a U in our tests, it told rightly whether a magnet has a net moment or is an antiferromagnet in 158 of 184, missed measured ordered moments by 0.3 μB on average, and gave an order to 10 of 11 that really have none. Its competing phases and elements may have used one too. Put on one zero, their energies agreed within 0.13 meV per atom in nine of ten, but about one magnetic run in fifty ended in another state."}, "notes": ["The moments are spins alone, and a site's is that within a sphere whose radius is about 0.4 of its atom's shortest bond.", "A label such as O1 counts that element's sites, in the structure's order.", "In our tests on oxides, the gap in r²SCAN with a U missed measured ones by 0.5 eV on average, and was about as often too wide as too narrow."], "caution": "Some of these results are doubtful; see the notes after them.", "structure": {"cell": {"a": 5.649, "b": 5.79, "c": 9.871, "beta": 125.18}, "sites": [["La", "4e", 0.2622, 0.0473, 0.7501], ["Fe", "2a", 0, 0, 0], ["In", "2d", 0.5, 0, 0.5], ["O", "4e", 0.1445, 0.0318, 0.2417], ["O", "4e", 0.2483, 0.7113, 0.0533], ["O", "4e", 0.339, 0.1964, 0.0504]], "relaxed_in": "r²SCAN+U (U = 2.5 eV on Fe)", "starting_structure": "a guess, made by putting other elements into a known structure and scaling its cell"}, "values": {"magnetic_order": "antiferromagnetic", "kind_of_order_is_decided_in_this_method": true, "net_moment_μB_per_formula_unit": 0.0, "site_moments_μB": {"Fe": [4.01, -4.01], "O1": [0.09, -0.09], "O2": [0.09, -0.09], "O3": [0.09, -0.09]}, "list_of_orders": [{"order": "the ground state's order (spins opposed in all of the Fe–Fe pairs at 5.65 Å, half at 5.70 Å and all at 5.79 Å)", "energy_meV_per_magnetic_atom": -14.4}, {"order": "spins opposed in none of the Fe–Fe pairs at 5.65 Å, all at 5.70 Å and none at 5.79 Å", "energy_meV_per_magnetic_atom": -13.3}, {"order": "spins opposed in none of the Fe–Fe pairs at 5.65 Å, half at 5.70 Å and all at 5.79 Å", "energy_meV_per_magnetic_atom": -11.7}, {"order": "spins opposed in all of the Fe–Fe pairs at 5.65 Å, half at 5.70 Å and none at 5.79 Å", "energy_meV_per_magnetic_atom": -9.2}, {"order": "parallel spins", "energy_meV_per_magnetic_atom": 0}]}, "ground_state": {"method": "r²SCAN+U", "program": "dft", "energy_above_hull_meV_per_atom": 24}, "notes_on_the_results": {"notes": ["By their coarse meshes of k-points, the list's energies can be several meV off.", "Spins are opposed in all of the Fe–Fe pairs at 5.65 Å and in half at 5.70 Å. The spins form alternating (1 1 −1) layers, 4.0 Å apart.", "This is the lowest state found from nine collinear starts. The list's distances and energies, per Fe, are from rougher runs with fewer k-points, on the structure relaxed from parallel spins. With the full k-points, and relaxed only where that promised a gain, this state lies 14.4 meV per Fe below parallel spins. Relaxing this order promised next to no gain, so its structure is the one to which the parallel start relaxed. The list leaves out further states, from −9.2 up."]}}